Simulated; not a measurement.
{"formula": "BaCaGa4O8", "space_group": "Imm2", "property": "point defect", "of": {"defect": "O vacancy", "site": ["O", "4d", 0, 0.3262, 0.0786]}, "method": {"name": "r²SCAN supercell at one k-point, searched from several starting structures in PBEsol, corrected for its size, and set against HSE06's band edges", "program": "VASP 6.6.1, with our DFT code for the band edges and the permittivity, and pydefect 0.10.1 for the correction", "known_error": "Seven anion vacancies' levels were 0.6 eV from measured ones on average; formation energies were 0.5 eV off for Schottky and Frenkel pairs, nearly all in halides, and a like calculation of neutral oxygen vacancies was 0.8 eV off."}, "notes": ["The remaining notes are on the crystal's structure and ground state.", "The gap in r²SCAN is typically 20 to 30% too narrow, by our tests."], "caution": "Some of these results are doubtful; see the notes after them.", "values": {"host_band_gap_eV": 4.93, "stable_charges": [2, 0], "further_charges_may_be_stable": true, "transition_levels": [{"charges": "+2/0", "above_valence_band_eV": 2.59, "below_conduction_band_eV": 2.34}], "formation_energy_with_fermi_level_at_valence_band_top_eV": {"+2": -4.67, "+1": -1.6, "0": 0.51}, "formation_energy_with_fermi_level_in_mid_gap_eV": 0.26, "growth_for_these_energies": {"favours_the_defect": "most", "chemical_potentials_from_elements_at_0_K_eV": {"O": -3.65}, "in_equilibrium_with": ["elemental Ga", "solid BaGa₂O₄ (structure by analogy)", "solid CaO from the Materials Project"]}, "opposite_growth": {"chemical_potentials_from_elements_at_0_K_eV": {"O": -1.1}, "in_equilibrium_with": ["O₂ gas at 1000 K and 1 bar"], "adds_to_formation_energy_eV": 2.54}, "capture_of_a_carrier": {"charge_before": 1, "captures": "electron", "zero_phonon_line_eV": 2.82, "relaxation_energy_eV": 1.39, "mean_phonon_energy_meV": 47, "huang_rhys_factor": 29.8, "classical_barrier_to_nonradiative_capture_eV": 0.37, "emission_peak_if_radiative_eV": 1.43, "emission_width_at_300_K_eV": 0.71}}, "structure": {"cell": {"a": 8.235, "b": 9.185, "c": 5.159}, "sites": [["Ba", "2a", 0, 0, 0], ["Ca", "2b", 0, 0.5, 0.4207], ["Ga", "8e", 0.2084, 0.3325, 0.9495], ["O", "4c", 0.1925, 0, 0.5633], ["O", "4d", 0, 0.3262, 0.0786], ["O", "8e", 0.2047, 0.3345, 0.5918]], "relaxed_in": "r²SCAN", "starting_structure": "a measured one from the Crystallography Open Database"}, "ground_state": {"method": "r²SCAN", "program": "our DFT code", "energy_above_hull_meV_per_atom": 0, "magnetic_order": "none"}, "notes_on_the_results": {"notes": ["Charges from +2 to 0 were calculated, in a supercell of 56 atoms whose images lie 9.7 Å apart. There, at one mean-value k-point, away from Γ, VASP relaxed ten defect structures with PBEsol, and then, with r²SCAN, the best at each charge that the defect held. A relaxation stops, often at its first step in the second functional, once it is predicted to gain under 4 meV more in the first or 8 meV in the second, and that gain is counted. One that runs out of steps may have up to 50 meV left. The size correction (after Kumagai and Oba) uses a static permittivity of 10.9 to 11.9 by axis. Of three sites it is on the one that is lowest at a charge of +2, by 0.63 and 1.09 eV in PBEsol. Its other charges were started only there, and on another site its levels may differ.", "Aligned by the mean electrostatic potential, HSE06's valence-band top lies 0.77 eV below r²SCAN's, and its conduction-band bottom 0.34 eV above r²SCAN's, whose gap is 3.81 eV with the supercell's settings. Unless it is said below, a deep level stays put while those edges move, so its depth changes by that edge's shift.", "The level (+2/0) takes more than one electron at once (negative U), and there the charge +1 lies 0.48 eV higher.", "At a charge of +2, one Ga atom nearby moves 1.0 Å away from the site, and then has 4 O at 1.81 to 2.13 Å, while one other Ga atom moves 1.0 Å away from the site. At a charge of 0, its 2 nearest Ga (at first 1.84 Å away) move about 0.4 Å inwards.", "At a charge of +1 the defect can capture an electron from the conduction-band bottom, which frees 2.82 eV. The atoms then move, by 3.4 amu^½ Å in mass-weighted distance, and give 1.39 eV to phonons, so the emission peaks at 1.43 eV. Of that relaxation, 0.43 eV is the correction for the cell's size, mostly for the ions' polarisation beyond it. The motion and its forces are only those within the cell. By the forces that set off that motion, the phonons' mean energy is 47 meV, and so the Huang–Rhys factor is 30. That makes the band 0.60 eV wide at half its height in the cold, and 0.71 eV at 300 K. The two states' parabolas cross 0.37 eV up, which is the classical barrier to capture without light. Any error in HSE06's gap passes into these energies. This capture is at the level (+1/0), 2.11 eV above the valence-band top and 2.82 eV below the conduction-band bottom. That isn't among the levels above, since the state at a charge of +1 misses being stable by 0.48 eV where it comes nearest. In that state, with one unpaired electron and 93% of the atoms' spin on two Ga and six O, its 2 nearest Ga (at first 1.84 Å away) move about 0.15 Å inwards. Stiff modes rule the phonons' mean energy, so the Huang–Rhys factor is a lower bound. In our tests in GaN, this method's emission peaks were 0.15 to 0.9 eV too low.", "No run was made at a negative charge, since the search stops where PBEsol shows no level of the defect's own for more electrons, so such a state isn't ruled out.", "O₂ is taken as no richer than at 1000 K and 1 bar, and all else is at 0 K. With the Fermi level less than 2.33 eV above the valence-band top its energy is below zero, so it would form until it had pushed the Fermi level back.", "Only the nearest neighbours are listed, so longer bonds may be left out. HSE06 often makes so wide a gap too narrow, by a few tenths of an eV or, in the widest, by over 2 eV, so levels may lie further from one edge or both than is given, and one just inside the true gap may be missed. The edges' error also passes into the formation energies of charged states, and of those with a shallow or localised carrier."]}, "run_times": {"this_property": ["Our DFT code, r²SCAN single point (14 atoms, 45 k-points): 12 s on 4 vCPUs (Intel Xeon).", "Our DFT code, HSE06 single point with band energies (14 atoms, 32 k-points, bands at 1 k-point): 92 s on 16 vCPUs (Intel Xeon).", "Our DFT code, r²SCAN single point with band energies (14 atoms, 144 k-points, bands at 4 k-points): 12 s on 4 vCPUs (AMD EPYC).", "Our DFT code, r²SCAN DFPT Γ-point phonons, permittivity and Born charges with their ground state (14 atoms, 45 k-points, further k-points of its own for the field's response): 32 s on 16 vCPUs (AMD EPYC).", "pydefect, finite-size charge corrections, 9 runs: 2 s each on 4 vCPUs, summing to 18 s.", "Its runs, timed or not, include those on the perfect crystal, and any on an element, but not those behind its hull of competing phases."]}}